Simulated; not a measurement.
{"formula": "Sr5Ni2Sb", "space_group": "I4/mcm", "property": "orbital make-up of the electronic states", "method": {"name": "r²SCAN, with Löwdin's projections of the states", "program": "our DFT code", "known_error": "In our tests on 61 crystals, our DFT code and VASP agreed within 0.05 eV on a centre and 1 point on a share nine times in ten, but another choice of orbitals often changes a share by 10 to 60% of itself, and typically moves a centre by 0.1 eV, or by 0.3 for an early metal's d and 0.7 for a metal's p."}, "notes": ["Our DFT code projects the states on free atoms' orbitals, made orthogonal by Löwdin's method, and our own script averages over energy, so counts and shares are approximate.", "A shell's centre is the mean energy of the middle 80% of its filled states, over all its element's atoms, and its marks are the means around their 10% and 90% points. Its count includes its share of the bonds, so a formally empty shell has one too.", "Energies are from the Fermi level, and states are counted down to −12 eV, or −17 for Sb 5s and Sb 5p. A shell may have gaps between its marks, so its centre is a mean and needn't be a level. Weight in a distant band can pull a mark far out, and the centre too.", "Densities of states are of both spins, and are converged to about 5%, except beside narrow peaks and in dips. Those at the Fermi level are averaged over about 0.1 eV, so beside a steep edge they take in its tail.", "The rest of the states lies in shells that aren't named, such as most elements' outer s, or in no orbital, as between the atoms. Most metals' empty p shells aren't projected on, so their neighbours' counts and shares take in part of that weight.", "The empty d shell of Sr is projected on for the shares, and not for the counts.", "The d shell of Sr is wide enough to take in part of the neighbours' states, so its weight at the Fermi level can be too high.", "These states are calculated without spin–orbit coupling, which would split Sb 5p."], "caution": "The crystal's structure or ground state is in some doubt; see the notes after the results.", "values": {"filled_shells": {"Ni 3d": {"electrons_per_atom": 9.1, "centre_eV": -1.29, "lower_mark_eV": -1.9, "upper_mark_eV": -0.7}, "Sb 5s": {"electrons_per_atom": 1.8, "centre_eV": -9.28, "lower_mark_eV": -9.4, "upper_mark_eV": -7.6}, "Sb 5p": {"electrons_per_atom": 4.9, "centre_eV": -2.5, "lower_mark_eV": -3.0, "upper_mark_eV": -1.3}}, "states_at_the_fermi_level_per_eV_per_atom": 0.67, "mean_states_per_eV_per_atom_in_ranges_from_the_fermi_level": {"−1.5 to 0 eV": 1.38, "−0.3 to 0 eV": 0.62, "0 to 0.3 eV": 0.57, "0 to 1.5 eV": 0.76}, "shares_at_the_fermi_level_percent": {"Sr 4d": 49, "Ni 3d": 16, "Sb 5p": 7, "the rest": 27}, "states_at_the_fermi_level_per_eV_per_atom_of_its_element": {"Sr 4d": 0.52, "Ni 3d": 0.43, "Sb 5s": 0.025, "Sb 5p": 0.4}}, "structure": {"cell": {"a": 8.203, "c": 15.385}, "sites": [["Sr", "4c", 0, 0, 0], ["Sr", "16l", 0.1734, 0.6734, 0.136], ["Ni", "8h", 0.4011, 0.9011, 0], ["Sb", "4a", 0, 0, 0.25]], "relaxed_in": "r²SCAN", "starting_structure": "a calculated one, made by putting other elements into a structure from the Materials Project or the Crystallography Open Database and relaxing it with the learned potential PET-OMat"}, "ground_state": {"method": "r²SCAN", "program": "our DFT code", "energy_above_hull_meV_per_atom": 100, "magnetic_order": "ferromagnetic", "kind_of_order_is_decided_in_this_method": false}, "notes_on_the_results": {"notes": ["Within 1.5 eV of the Fermi level the density of states, per eV and atom and averaged over about 0.1 eV, is highest (2.69) at −0.80 eV. It stays above half of that from −1.43 to −0.68 eV. Within 1.5 eV of the Fermi level it is lowest (0.29) at +0.35 eV.", "The remaining notes are on the crystal's structure and ground state.", "The magnetic order is undecided, since no order with opposed spins was tried. DFT often gives a metal weak moments that the real one lacks, so this one's may not be real."]}, "run_times": {"this_property": ["Our DFT code, r²SCAN single point with density of states, 4 runs (16 atoms, 5×5×5 k-mesh, 9×9×9 k-mesh for the density of states, spin-polarised): 2.0 to 3.1 min each on 16 vCPUs, summing to 10 min.", "Of these, the runs added for the analysis of the shells (methods run: r²SCAN) used 86 vCPU-minutes.", "Of these, the runs added for the analysis of the Fermi level (methods run: r²SCAN) used 77 vCPU-minutes.", "A calculation may also rest on runs that weren't added for it."]}}